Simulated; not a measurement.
{"case": "Pt in place of Au at the interface of Au(001) on GaAs(001)", "method": "The results below are calculated by density functional theory, and not measured. Each follows the name of its functional. The learned potential PET-MAD relaxed 92 starting structures. From its lowest and displacements of the best, r²SCAN in our DFT code (PAW, 500 eV, Gaussian smearing of 0.1 eV) relaxed 13 to 0.02 eV/Å on a shifted 3×3 k-mesh, and gave the listed sites' values on 5×5. The slab has a dipole correction. Its two ends are held, at the distance that PET-MAD's relaxation or else the clean cell gave, unless r²SCAN's stress across it was over 0.3 GPa and so reset that. HSE06, also in our DFT code, ran on the whole cell at r²SCAN's structures. Its value is its difference from r²SCAN on 2×2, added to r²SCAN's. Taking that on 2×2 with another shift instead moves the energies and shifts that are given by up to 0.10 eV. For 2 of HSE06's sites our DFT code warned that a state with a gap or unpaired electrons might lie lower, which wasn't pursued. Band edges are the bulk crystal's in the same functional, placed in the cell by the potential at its atoms. For the lower density, only each region's lowest site, and any undistorted rival of a distorted one, were relaxed again by r²SCAN in a wider cell, with spin where they had it and values on 3×3. The meshes leave a change of under about 0.03 eV between the densities unresolved. A site has spin only where a moment is given. Nothing has spin–orbit coupling.", "check_against_measurements": "Too few measurements were found to check this method on compounds: r²SCAN missed 5 measured shifts of the barrier, all but one by hydrogen at an unknown density, by 0.06 eV (root mean square), against 0.14 eV for guessing no change. At contacts on Si and Ge the same method failed its checks of both segregation energies and shifts. No measurement tested a segregation or partition energy at a contact on a compound, which site is lowest, the barriers themselves, or any value in HSE06 or at the lower density.", "numerical_checks": "In 24 cases at contacts, r²SCAN single points in VASP came within 0.08 eV of our DFT code's for one segregation energy each and any shift, and a finer k-mesh moved those by up to 0.04 eV. A longer search found no lower site for that energy but for a form of Se in Si that only a dense sheet can take. A slab thinner by a fifth moved four dopants' energies at one contact by up to 0.07 eV from the semiconductor's interior and 0.13 eV from the metal's.", "limits": "This is one ordered interface at 0 K, with one dopant atom in each cell. It has no steps, dislocations, vacancies, clusters or second phases, which can dominate a real sample, and nothing tests whether so much of the dopant would dissolve.", "interface": "Calculated figures here are r²SCAN's, unless another method is named. Au (fcc, space group Fm-3m, with a = 4.12 Å before straining) is laid with its (001) face on GaAs(001), and its [1 0 0] direction along the semiconductor's [1 1 0]. The semiconductor has r²SCAN's own lattice, and the contact is strained to fit it, by −2.8% both along that direction and across it. That leaves it under a mean compression of 1.8 GPa, which a relaxed film lacks. That stress raises a dopant's energy inside the contact by about 0.06 eV for each 5 Å³ that it adds, and does the opposite for one that shrinks the crystal. This orientation was picked because it fits a small cell, and needn't be the one in which a real film grows. The GaAs ends in a plane of 4 Ga. The next plane has 8 Au, and the one over it 8 Au. The bonds from the semiconductor to the contact, up to 1.2 times the sum of the covalent radii, are 16 Ga–Au of 2.57 to 2.83 Å. The slab has 30 Å of the semiconductor under 15 Å of the contact. The contact's far face is held on the strained crystal's sites, and is bare. Hydrogen closes 6 of the 8 bonds of the semiconductor's far face, and lone pairs fill the rest. The learned potential PET-MAD searched over where each crystal ends and how the two lie, with single atoms of Au added or removed, and r²SCAN relaxed 10 of its lowest structures. The lowest of those was taken, with chemical potentials in the middle of their range. Short anneals with that potential then found no lower arrangement of the same atoms. The search may have missed a lower structure, and kept only abrupt ones, so any mixing or further reaction of the two crystals is left out. The structure wasn't compared with a measured one.", "definitions": "The segregation energy is that of the cell with Pt on the lowest site found at the interface, less that with it on the lowest found in one side's interior, both in place of Au. It is negative where the dopant prefers the interface, which reaches from about 3.1 Å under the boundary to 4.3 Å over it. The boundary is the height at which GaAs, below, meets Au. The energies in sites count from that lowest site at the interface. Every cell is neutral and has one dopant, so in an interior too the dopants form a sheet. Its carriers can pass to the other side, 1 to 2 nm away, so that reference isn't a bulk crystal's at a set Fermi level. The shift is the doped cell's barrier for electrons less the clean cell's, from the electrostatic potential at the deep atoms of each side, so that it includes any band bending in the first 1 to 2 nm. The barrier for holes changes by as much the other way. A barrier lies between the Fermi level and a band edge of bulk GaAs, and is negative where the Fermi level is in that band. Pt was also tried as an interstitial, with DFT only where the potential put that near the lowest. Sites that replace different atoms are compared at the chemical potentials that the crystals GaAs and Au set. It wasn't tried in place of As or Ga, where it may lie lower.", "warnings": ["HSE06 had a coarse k-mesh here, on which other contacts' shifts were up to about 0.1 eV off."], "dopant_density_in_1e14_per_cm2": 1.56, "segregation_energy_eV": {"from the interior of Au": {"r2SCAN": -0.34, "HSE06": -0.41}}, "electron_barrier_shift_eV": {"r2SCAN": 0.03, "HSE06": 0.05}, "lowest_site_at_the_interface": {"relaxed_in": "r2SCAN", "place": "the first atomic layer of Au", "sort": "in place of Au", "height_over_the_boundary_A": 0.9, "neighbours": "2 Ga at 2.50 Å and 8 Au at 2.83 to 3.01 Å", "replaces_atom": 89}, "barriers_eV": {"r2SCAN": {"clean": {"for electrons": 0.6, "for holes": 0.36}, "doped": {"for electrons": 0.63, "for holes": 0.33}}, "HSE06": {"clean": {"for electrons": 0.84, "for holes": 0.51}, "doped": {"for electrons": 0.89, "for holes": 0.46}}}, "at_a_lower_density_in_r2SCAN": {"dopant_density_in_1e14_per_cm2": 0.78, "segregation_energy_eV": {"from the interior of Au": -0.37}, "electron_barrier_shift_eV": 0.0, "neighbours_at_the_interface": "2 Ga at 2.47 Å and 8 Au at 2.83 to 3.06 Å"}, "sites": [{"relaxed_in": "r2SCAN", "place": "the first atomic layer of Au", "sort": "in place of Au", "height_over_the_boundary_A": 0.9, "neighbours": "2 Ga at 2.50 Å and 8 Au at 2.83 to 3.01 Å", "replaces_atom": 89, "counts_as_the_interface": true, "energy_eV": {"r2SCAN": 0.0, "HSE06": 0.0}, "electron_barrier_shift_eV": {"r2SCAN": 0.03, "HSE06": 0.05}}, {"relaxed_in": "r2SCAN", "place": "the first atomic layer of Au", "sort": "in place of Au", "height_over_the_boundary_A": 1.0, "neighbours": "2 Ga at 2.65 Å and 8 Au at 2.83 to 2.92 Å", "replaces_atom": 90, "counts_as_the_interface": true, "energy_eV": {"r2SCAN": 0.25}, "electron_barrier_shift_eV": {"r2SCAN": -0.01}}, {"relaxed_in": "r2SCAN", "place": "the second atomic layer of Au", "sort": "in place of Au", "height_over_the_boundary_A": 3.1, "neighbours": "12 Au at 2.82 to 3.08 Å", "replaces_atom": 86, "counts_as_the_interface": true, "energy_eV": {"r2SCAN": 0.39}, "electron_barrier_shift_eV": {"r2SCAN": -0.01}}, {"relaxed_in": "r2SCAN", "place": "the second atomic layer of Au", "sort": "in place of Au", "height_over_the_boundary_A": 3.2, "neighbours": "12 Au at 2.82 to 3.15 Å", "replaces_atom": 83, "counts_as_the_interface": true, "energy_eV": {"r2SCAN": 0.45}, "electron_barrier_shift_eV": {"r2SCAN": 0.02}}, {"relaxed_in": "r2SCAN", "place": "the interior of Au", "sort": "in place of Au", "height_over_the_boundary_A": 7.5, "neighbours": "12 Au at 2.82 to 2.95 Å", "replaces_atom": 88, "counts_as_the_interface": false, "energy_eV": {"r2SCAN": 0.37}}, {"relaxed_in": "r2SCAN", "place": "the interior of Au", "sort": "in place of Au", "height_over_the_boundary_A": 7.5, "neighbours": "12 Au at 2.82 to 2.95 Å", "replaces_atom": 85, "counts_as_the_interface": false, "energy_eV": {"r2SCAN": 0.34, "HSE06": 0.41}}], "change_in_an_electrons_potential_energy": {"about": "In r²SCAN, with the dopant on that lowest site: the median over the other atoms in slices of 4 Å, against the deep atoms of GaAs.", "height_over_the_boundary_A": [-30, -27, -22, -18, -14, -10, -6, -2, 2, 6, 11, 14, 16], "eV": [0.0, 0.0, 0.0, 0.0, 0.0, 0.0, 0.01, 0.01, -0.03, -0.03, -0.03, -0.03, -0.02]}, "structures": {"about": "Cartesian positions in Å, both relaxed in r²SCAN. The doped one has the lowest site at the interface, and began from PET-MAD's relaxed structure. Atoms count from 1.", "cell": [[8.0141, 0.0, 0.0], [0.0, 8.0141, 0.0], [0.0, 0.0, 60.9699]], "boundary_z": 38.3, "held_atoms": [1, 2, 8, 9, 15, 16, 22, 23, 29, 30, 31, 32, 33, 34, 129, 130, 133, 134, 137, 138, 141, 142, 145, 146, 149, 150, 153, 154, 157, 158], "clean": ["As 2.002 0.054 7.325", "Ga 4.181 4.024 8.930", "As 4.007 6.022 10.343", "Ga 6.010 1.982 11.761", "As 6.010 4.006 13.163", "Ga 0.009 0.000 14.596", "As 0.000 2.004 16.013", "As 2.003 3.873 7.712", "Ga 3.833 0.016 8.931", "As 4.007 2.015 10.343", "Ga 6.010 6.030 11.763", "As 6.010 0.000 13.194", "Ga 8.005 4.007 14.596", "As 0.000 6.011 16.013", "As 6.010 7.877 7.713", "Ga 7.840 4.024 8.930", "As 0.000 6.022 10.344", "Ga 2.003 2.022 11.762", "As 2.003 4.006 13.194", "Ga 3.998 0.000 14.596", "As 4.007 2.004 16.013", "As 6.011 4.055 7.324", "Ga 0.173 0.016 8.931", "As 0.000 2.015 10.343", "Ga 2.003 5.989 11.761", "As 2.003 8.013 13.163", "Ga 4.016 4.007 14.596", "As 4.007 6.011 16.013", "H 2.001 6.561 7.197", "H 2.002 4.654 6.429", "H 2.003 2.505 7.078", "H 6.011 6.508 7.080", "H 6.011 0.641 6.428", "H 6.010 2.547 7.205", "Ga 2.003 6.008 17.431", "As 2.003 0.000 18.847", "Ga 4.008 4.007 20.266", "As 4.007 6.011 21.684", "Ga 6.011 2.003 23.102", "As 6.011 4.007 24.519", "Ga 0.001 0.000 25.937", "As 0.001 2.003 27.355", "Ga 2.004 6.010 28.773", "As 2.004 -0.001 30.191", "Ga 4.008 4.006 31.610", "Ga 2.003 2.006 17.431", "As 2.004 4.007 18.851", "Ga 4.006 0.000 20.266", "As 4.007 2.003 21.684", "Ga 6.011 6.011 23.102", "As 6.011 0.000 24.520", "Ga 0.000 4.007 25.937", "As 0.001 6.010 27.355", "Ga 2.004 2.003 28.773", "As 2.004 4.006 30.191", "Ga 4.008 -0.001 31.610", "Ga 6.010 6.013 17.431", "As 6.011 0.000 18.851", "Ga 8.013 4.007 20.266", "As 0.000 6.011 21.684", "Ga 2.004 2.004 23.102", "As 2.004 4.007 24.520", "Ga 4.007 0.000 25.937", "As 4.008 2.003 27.355", "Ga 6.011 6.010 28.773", "As 6.011 -0.001 30.191", "Ga 0.001 4.006 31.610", "Ga 6.010 2.001 17.431", "As 6.011 4.007 18.847", "Ga 0.001 0.000 20.266", "As 0.000 2.003 21.684", "Ga 2.004 6.010 23.102", "As 2.004 0.000 24.519", "Ga 4.008 4.007 25.937", "As 4.008 6.010 27.355", "Ga 6.011 2.003 28.773", "As 6.011 4.006 30.191", "Ga 0.001 -0.001 31.610", "As 4.008 6.010 33.026", "Ga 6.011 2.003 34.445", "As 6.012 4.006 35.867", "Ga 0.001 -0.001 37.351", "Au 2.005 6.009 41.443", "Au 0.002 6.008 43.609", "Au 6.013 6.006 45.769", "Au 0.002 4.005 41.395", "Au 6.013 4.004 43.588", "Au 4.010 4.002 45.781", "Au 4.009 2.002 38.977", "Au 2.005 4.005 39.336", "As 4.008 2.003 33.026", "Ga 6.011 6.010 34.445", "As 6.012 -0.001 35.867", "Ga 0.001 4.006 37.351", "Au 2.005 2.002 41.443", "Au 0.002 2.001 43.609", "Au 6.013 1.999 45.769", "Au 0.002 -0.002 41.394", "Au 6.013 8.011 43.588", "Au 4.010 8.010 45.781", "Au 4.008 6.009 38.977", "Au 2.005 -0.001 39.336", "As 0.001 6.010 33.026", "Ga 2.004 2.003 34.445", "As 2.005 4.006 35.867", "Ga 4.008 -0.001 37.351", "Au 6.012 6.009 41.443", "Au 4.009 6.008 43.609", "Au 2.006 6.006 45.769", "Au 4.009 4.005 41.395", "Au 2.006 4.004 43.588", "Au 0.003 4.002 45.781", "Au 0.001 2.002 38.977", "Au 6.012 4.006 39.336", "As 0.001 2.003 33.026", "Ga 2.004 6.010 34.445", "As 2.005 -0.001 35.867", "Ga 4.008 4.006 37.351", "Au 6.012 2.002 41.443", "Au 4.009 2.001 43.609", "Au 2.006 1.999 45.769", "Au 4.009 -0.002 41.395", "Au 2.006 8.011 43.588", "Au 0.003 8.010 45.781", "Au 0.002 6.009 38.977", "Au 6.012 -0.002 39.336", "Au 0.004 6.004 47.958", "Au 6.015 6.003 50.132", "Au 4.014 6.002 52.306", "Au 2.021 6.002 54.470", "Au 6.014 4.000 47.972", "Au 4.012 3.999 50.143", "Au 2.011 3.998 52.306", "Au 0.017 3.998 54.470", "Au 0.004 1.997 47.958", "Au 6.015 1.995 50.132", "Au 4.014 1.995 52.306", "Au 2.021 1.995 54.470", "Au 6.014 8.007 47.972", "Au 4.012 8.006 50.143", "Au 2.011 8.005 52.306", "Au 0.017 8.005 54.470", "Au 4.011 6.004 47.958", "Au 2.008 6.003 50.132", "Au 0.007 6.002 52.306", "Au 6.028 6.002 54.470", "Au 2.007 4.000 47.972", "Au 0.005 3.999 50.143", "Au 6.018 3.998 52.306", "Au 4.024 3.998 54.470", "Au 4.011 1.997 47.958", "Au 2.008 1.995 50.132", "Au 0.007 1.995 52.306", "Au 6.028 1.995 54.470", "Au 2.007 8.007 47.972", "Au 0.005 8.006 50.143", "Au 6.018 8.005 52.306", "Au 4.024 8.005 54.470"], "doped": ["As 2.002 0.054 7.387", "Ga 4.181 4.024 8.992", "As 4.007 6.022 10.406", "Ga 6.010 1.982 11.824", "As 6.010 4.006 13.227", "Ga 0.008 0.000 14.660", "As -0.001 2.004 16.078", "As 2.003 3.873 7.774", "Ga 3.833 0.016 8.993", "As 4.006 2.016 10.406", "Ga 6.010 6.030 11.826", "As 6.010 0.000 13.258", "Ga 8.004 4.007 14.660", "As -0.002 6.011 16.078", "As 6.010 7.877 7.775", "Ga 7.840 4.024 8.992", "As -0.001 6.022 10.406", "Ga 2.003 2.022 11.825", "As 2.003 4.006 13.258", "Ga 3.997 0.000 14.660", "As 4.005 2.004 16.078", "As 6.011 4.055 7.386", "Ga 0.173 0.016 8.993", "As -0.001 2.016 10.406", "Ga 2.003 5.989 11.824", "As 2.003 8.013 13.226", "Ga 4.015 4.007 14.660", "As 4.006 6.011 16.078", "H 2.001 6.561 7.259", "H 2.002 4.654 6.491", "H 2.003 2.505 7.140", "H 6.011 6.508 7.142", "H 6.011 0.641 6.490", "H 6.010 2.547 7.267", "Ga 2.002 6.008 17.496", "As 2.001 0.000 18.912", "Ga 4.006 4.007 20.332", "As 4.004 6.011 21.750", "Ga 6.008 2.003 23.168", "As 6.007 4.006 24.586", "Ga -0.003 0.000 26.005", "As -0.004 2.003 27.423", "Ga 2.000 6.010 28.839", "As 1.998 -0.003 30.260", "Ga 4.003 4.005 31.677", "Ga 2.002 2.006 17.496", "As 2.001 4.007 18.916", "Ga 4.004 0.000 20.332", "As 4.004 2.004 21.750", "Ga 6.007 6.011 23.169", "As 6.007 0.001 24.587", "Ga -0.004 4.007 26.004", "As -0.004 6.010 27.422", "Ga 1.997 2.003 28.845", "As 1.998 4.010 30.261", "Ga 4.002 0.001 31.677", "Ga 6.009 6.013 17.496", "As 6.009 0.000 18.916", "Ga 8.011 4.007 20.332", "As -0.003 6.011 21.751", "Ga 2.001 2.004 23.168", "As 2.000 4.006 24.587", "Ga 4.003 0.002 26.006", "As 4.003 2.003 27.428", "Ga 6.006 6.010 28.840", "As 6.008 -0.003 30.261", "Ga -0.004 4.018 31.683", "Ga 6.009 2.001 17.496", "As 6.009 4.007 18.912", "Ga -0.001 0.000 20.332", "As -0.003 2.004 21.750", "Ga 2.001 6.010 23.169", "As 2.000 0.001 24.587", "Ga 4.004 4.005 26.006", "As 4.003 6.010 27.421", "Ga 6.009 2.003 28.845", "As 6.008 4.010 30.261", "Ga -0.004 -0.012 31.683", "As 4.002 6.010 33.091", "Ga 6.017 2.003 34.504", "As 5.988 3.997 35.939", "Ga -0.005 0.004 37.394", "Au 1.996 6.011 41.447", "Au 0.000 6.009 43.615", "Au 6.009 6.007 45.786", "Au -0.002 4.003 41.397", "Au 6.011 4.011 43.608", "Au 4.008 4.008 45.789", "Pt 4.003 2.004 39.215", "Au 2.014 4.013 39.323", "As 4.002 2.003 33.095", "Ga 5.988 6.011 34.530", "As 5.988 0.010 35.939", "Ga -0.005 4.003 37.394", "Au 2.000 2.003 41.454", "Au 0.000 2.002 43.591", "Au 6.015 2.000 45.773", "Au -0.002 0.004 41.397", "Au 6.011 8.008 43.607", "Au 4.008 8.006 45.789", "Au 4.004 6.011 38.996", "Au 2.014 -0.005 39.323", "As -0.005 6.010 33.122", "Ga 1.988 2.003 34.504", "As 2.017 3.997 35.940", "Ga 4.003 0.227 37.463", "Au 6.014 6.010 41.447", "Au 4.006 6.009 43.594", "Au 2.008 6.007 45.787", "Au 4.005 3.995 41.427", "Au 2.002 4.010 43.607", "Au 0.001 4.005 45.777", "Au -0.002 2.004 39.038", "Au 5.994 4.010 39.323", "As -0.004 2.003 33.080", "Ga 2.016 6.010 34.531", "As 2.017 0.010 35.939", "Ga 4.003 3.782 37.463", "Au 6.009 2.003 41.458", "Au 4.007 2.002 43.638", "Au 2.002 2.000 45.773", "Au 4.005 0.012 41.427", "Au 2.002 8.009 43.607", "Au 0.001 8.010 45.777", "Au -0.005 6.011 39.061", "Au 5.994 -0.003 39.323", "Au 0.003 6.005 47.966", "Au 6.014 6.003 50.134", "Au 4.014 6.002 52.306", "Au 2.021 6.002 54.470", "Au 6.017 3.998 47.978", "Au 4.011 3.999 50.140", "Au 2.011 3.998 52.306", "Au 0.017 3.998 54.470", "Au 0.003 1.998 47.956", "Au 6.015 1.996 50.133", "Au 4.014 1.995 52.306", "Au 2.021 1.995 54.470", "Au 6.017 8.011 47.978", "Au 4.011 8.006 50.140", "Au 2.011 8.005 52.306", "Au 0.017 8.005 54.470", "Au 4.010 6.005 47.969", "Au 2.009 6.003 50.134", "Au 0.007 6.002 52.306", "Au 6.028 6.002 54.470", "Au 2.002 3.998 47.978", "Au 0.004 3.998 50.143", "Au 6.018 3.998 52.306", "Au 4.024 3.998 54.470", "Au 4.010 1.998 47.963", "Au 2.007 1.996 50.133", "Au 0.007 1.995 52.306", "Au 6.028 1.995 54.470", "Au 2.002 8.011 47.978", "Au 0.004 8.007 50.143", "Au 6.018 8.005 52.306", "Au 4.024 8.005 54.470"]}, "run_times": ["r²SCAN relaxation in our DFT code, 16 runs (158 to 159 atoms): 329 to 1,466 s each on 16 vCPUs (AMD EPYC).", "search of the dopant's sites with the learned potential PET-MAD (158 atoms): 318 s on 16 vCPUs (AMD EPYC).", "r²SCAN single point in our DFT code, 7 runs (1 to 158 atoms): 10 to 191 s each on 16 vCPUs (AMD EPYC).", "r²SCAN single point in our DFT code, 10 runs (158 to 316 atoms): 347 to 714 s each on 32 vCPUs (AMD EPYC).", "HSE06 single point in our DFT code, 6 runs (158 atoms): 279 to 359 s each on 32 vCPUs (AMD EPYC).", "r²SCAN relaxation in our DFT code, 6 runs (316 atoms): 314 to 654 s each on 32 vCPUs (AMD EPYC).", "r²SCAN band edges of a bulk crystal in our DFT code, 2 runs (2 atoms): 5 to 7 s each on 16 vCPUs (AMD EPYC).", "HSE06 band edges of a bulk crystal in our DFT code (2 atoms): 8 s on 16 vCPUs (AMD EPYC)."]}